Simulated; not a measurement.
{"formula": "ZnSb", "space_group": "Pbca", "property": "point defect", "of": {"defect": "Ge on Sb's site"}, "method": {"name": "DD-RSH-CAM supercell at one k-point, with the atoms held where r²SCAN left them after a search in PBEsol, and corrected for its size", "program": "VASP 6.6.1, with our DFT code for the band gap and the permittivities, and pydefect 0.10.1 for the correction", "known_error": "Four deep acceptors' levels were 0.4 to 1.2 eV deeper than measured."}, "notes": ["Charges from +1 to −1 were calculated, in a supercell of 48 atoms whose images lie 9.9 Å apart. There, at one mean-value k-point, away from Γ, VASP relaxed eight defect structures with PBEsol, and then, with r²SCAN, the best at each charge that the defect held. A relaxation stops, often at its first step in the second functional, once it is predicted to gain under 4 meV more in the first or 8 meV in the second, and that gain is counted. One that runs out of steps may have up to 50 meV left. The size correction (after Kumagai and Oba) uses a static permittivity of 24 to 30 by axis.", "Only the nearest neighbours are listed, so longer bonds may be left out.", "A shallow level's depth isn't the hybrid's own, since the model takes its mass and permittivity from the study in r²SCAN."], "caution": "Some of these results are doubtful; see the notes after them.", "values": {"host_band_gap_eV": 0.58, "stable_charges": [0, -1], "transition_levels": [{"charges": "0/-1", "above_valence_band_eV": 0.0, "below_conduction_band_eV": 0.58, "kind": "shallow acceptor"}]}, "structure": {"cell": {"a": 6.218, "b": 7.732, "c": 8.136}, "sites": [["Zn", "8c", 0.0366, 0.1041, 0.1267], ["Sb", "8c", 0.1416, 0.5832, 0.8913]], "relaxed_in": "r²SCAN", "starting_structure": "a measured one from the Crystallography Open Database"}, "ground_state": {"method": "r²SCAN", "program": "our DFT code", "energy_above_hull_meV_per_atom": 1, "magnetic_order": "none"}, "notes_on_the_results": {"notes": ["VASP then ran DD-RSH-CAM on two of the defect's structures and on the perfect cell, with the atoms held. Those are the states that were stable in r²SCAN or might become so, and the hybrid hasn't tested any other charge. The valence-band top is the perfect cell's highest level, moved by r²SCAN's step from its k-point to the true top, and the gap of 0.6 eV is DD-RSH-CAM's by our DFT code. These values leave out spin–orbit coupling, which narrows the ground state's gap by 0.02 eV. DD-RSH-CAM's share of exact exchange falls from 100% at short range to 5% at long range, which is the inverse of the crystal's electronic permittivity, and is half way between at 0.4 Å.", "As the Fermi level rises through the gap, the defect's charge goes from 0 to −1. (0/−1) is shallow: no deeper state of its hole was found, and a hydrogen-like model with a calculated band mass of 0.21 free-electron masses binds it by under 0.01 eV. No positive state was found to be stable in the gap.", "Counting from the valence-band top, the study from r²SCAN's energies, in HSE06's gap of 0.6 eV, has (0/−1) shallow, under 0.01 eV from the valence-band top by a hydrogen-like model.", "At a charge of −1, it has 4 Zn at 2.48 to 2.64 Å and 1 Sb at 2.67 Å, where Sb had 4 Zn at 2.66 to 2.85 Å and 1 Sb at 2.81 Å.", "In DD-RSH-CAM some of the charge is in a band at a charge of 0, so that state is left out.", "These further numbers aren't settled. A state at a charge of 0 isn't counted, since some of the charge is in a band. If it is counted, then by DD-RSH-CAM's own states, at 0 and −1, (0/−1) lies 0.00 eV above the valence-band top. The energy of so spread a hole depends on the cell. At its one k-point, the perfect crystal's highest filled level lies 0.23 eV below the valence-band top, and the hole gains up to 0.09 eV by exchange with itself.", "Another form of this crystal is 2 meV per atom lower, so this one may be unstable to a distortion that this supercell can't hold.", "The remaining notes are on the crystal's structure and ground state.", "In r²SCAN, a gap as narrow as this crystal's is often half the real one, or less."]}, "run_times": {"this_property": ["Our DFT code, r²SCAN DFPT permittivity and Born charges with their ground state (16 atoms, 96 k-points, 8×8×8 k-mesh for the density and further k-points of its own for the field's response): 5.6 min on 16 vCPUs (AMD EPYC).", "Our DFT code, RPA@r²SCAN dielectric matrix at one q-point with its ground state (16 atoms, 2 k-points, 1,632 empty bands, 150 eV screening cutoff): 76 s on 16 vCPUs (Intel Xeon).", "Our DFT code, DD-RSH-CAM single point (16 atoms, 54 k-points): 4.2 min on 16 vCPUs (AMD EPYC).", "Our DFT code, DD-RSH-CAM's screened stand-in single point with band energies (16 atoms, 54 k-points, bands at 8 k-points): 8.5 min on 16 vCPUs (AMD EPYC).", "Our DFT code, r²SCAN single point (16 atoms, 24 k-points): 13 s on 4 vCPUs (AMD EPYC).", "Our DFT code, HSE06 single point with band energies (16 atoms, 54 k-points, bands at 8 k-points): 8.9 min on 16 vCPUs (AMD EPYC).", "Our DFT code, r²SCAN single point with band energies (16 atoms, 54 k-points, bands at 4 k-points): 18 s on 4 vCPUs (AMD EPYC).", "Our DFT code, r²SCAN DFPT Γ-point phonons, permittivity and Born charges with their ground state (16 atoms, 96 k-points, 8×8×8 k-mesh for the density and further k-points of its own for the field's response): 6.2 min on 16 vCPUs (AMD EPYC).", "pydefect, finite-size charge corrections, 8 runs: 2 s each on 4 vCPUs, summing to 16 s.", "Its runs, timed or not, include those on the perfect crystal, and the semilocal search for the defect's structures."]}}